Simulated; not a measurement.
{"formula": "CuSeO4", "space_group": "P-1", "property": "lattice thermal conductivity", "of": {"temperature_K": 300}, "method": {"name": "the phonons' Boltzmann equation with three-phonon, four-phonon and isotope scattering but none by spins, and wave-like tunnelling between branches, on forces from r²SCAN", "program": "The DFT code, and phono3py 4.13, with our own scripts for the force constants, the four-phonon rates and the isotopes' scattering", "known_error": "In our test of r²SCAN near 300 K on 44 crystals that are bonded in three dimensions, it lay typically 13% above single crystals' measured values and 50% above polycrystals', and one in ten was off by a factor of 2. None of those was a metal or a magnet, or held hydrogen. Our first tests had four-phonon rates from the quartic constants alone. With this record's method, on r²SCAN's or r²SCAN+rVV10's forces from the DFT code, 68 crystals' conductivities near 300 K lay a median of 12% above their measured values, and missed them by a factor of 1.3 on average. Most of those have no molecular ion."}, "notes": ["The crystal is taken as perfectly ordered, and any mixing of its elements on one kind of site, as in a solid solution, would usually lower the conductivity, and greatly if their masses differ widely.", "The conductivity is a mean over directions, for the perfect lattice as it is at 0 K, whether or not that survives to this temperature.", "The force constants were fitted to the forces in 70 randomly displaced supercells, with Born charges found by perturbation theory with PBEsol+U, on the crystal as relaxed in that, with a U of 7 eV on Cu.", "The forces are those of the antiferromagnetic state that was calculated, at 0 K. Heat that the spins carry is left out, and so is their scattering of phonons. That scattering would lower the lattice's part, above all where the spins are disordered. In our test at 300 K, MnF₂, MnO and MnTe, and NiO and Fe₂O₃ with a U, came out at 0.7 to 1.4 times their measured conductivities, but Cr₂O₃ at 3.4 times.", "The strongest bonds set the cubic forces' share, which says little of a loosely held atom.", "The carriers' medians are weighted by the heat that each mode carries, and that of the free path needn't be the product of the other two. These medians follow whichever modes still carry the heat, so more scattering can raise them.", "The carriers' speed along a direction is only its part that way, and the figures that name no direction are of the mean.", "Branches are counted from the lowest at each wavevector.", "The phonons' mesh has 693 wavevectors, and a listed mode's share of the heat is that of all its equivalent wavevectors together. The modes nearest Γ also stand for the longer waves that the mesh misses, so their shares, and those of the lowest frequencies, depend on the mesh.", "Tunnelling between branches is in the conductivity, and is left out of the shares of the heat and of the medians.", "An element's sites are numbered in the order in which the structure lists them.", "The heat capacity and the diffusivity too are the vibrations' alone.", "Wavevectors q are in the reciprocal axes of the conventional cell.", "The remaining notes are on the crystal's structure and ground state.", "r²SCAN binds monovalent Cu in oxides too weakly against divalent Cu and the metal, by about 0.1 eV for each Cu atom in our test against measurement. So it makes Cu₂O unstable against CuO and Cu, though the real one is stable.", "r²SCAN can choose the wrong magnetic order, or give one to a crystal that really has none."], "caution": "The crystal's structure or ground state is in some doubt; see the notes after the results.", "structure": {"cell": {"a": 4.811, "b": 5.054, "c": 7.411, "alpha": 70.84, "beta": 85.52, "gamma": 76.93}, "sites": [["Cu", "1a", 0, 0, 0], ["Cu", "1f", 0.5, 0, 0.5], ["Se", "2i", 0.0779, 0.6103, 0.7302], ["O", "2i", 0.1706, 0.2562, 0.7852], ["O", "2i", 0.1859, 0.6977, 0.9051], ["O", "2i", 0.2422, 0.7456, 0.5282], ["O", "2i", 0.2711, 0.2866, 0.295]], "relaxed_in": "r²SCAN", "starting_structure": "a calculated one from the Alexandria database"}, "values": {"conductivity_W_per_m_K": 3.9, "conductivity_by_axis_W_per_m_K": {"a": 4.4, "b": 5.1, "c": 2.2}, "principal_conductivities_W_per_m_K": [1.8, 3.6, 6.4], "isotopically_pure_conductivity_W_per_m_K": 3.9, "conductivity_in_100_nm_grains_W_per_m_K": 3.1, "conductivity_by_axis_within_one_100_nm_grain_W_per_m_K": {"a": 3.4, "b": 3.9, "c": 1.9}, "frequency_below_which_heat_is_carried_in_100_nm_grains_cm-1": {"50%": 72, "90%": 219}, "percent_of_heat_by_the_lowest_three_branches_in_100_nm_grains": 54, "lattice_thermal_diffusivity_mm2_per_s": 1.8, "isochoric_heat_capacity_MJ_per_m3_K": 2.19, "heat_carriers": {"median_free_path_nm": 13, "median_speed_km_per_s": 2.5, "median_lifetime_ps": 5.4, "percent_of_heat_capacity_that_carries_half_the_heat": 1.9}, "heat_carriers_along_the_best_direction": {"median_speed_km_per_s": 2.4, "median_lifetime_ps": 5.2, "percent_of_heat_capacity_that_carries_half_the_heat": 1.1}, "heat_carriers_along_the_worst_direction": {"median_speed_km_per_s": 1.2, "median_lifetime_ps": 4.8, "percent_of_heat_capacity_that_carries_half_the_heat": 1.7}, "frequency_below_which_heat_is_carried_cm-1": {"50%": 54, "90%": 191}, "percent_of_heat_by_frequency_cm-1": {"0 to 50": 47, "50 to 100": 24, "100 to 150": 14, "150 to 200": 7, "200 to 250": 4, "250 to 300": 3, "over 300": 3}, "percent_of_heat_by_branch": {"1": 12, "2": 23, "3": 28, "4": 6, "5": 5, "6": 4, "7 to 36": 21}, "modes_that_carry_the_most_heat": [{"branch": 3, "at": "q = (1/11, 0, 0)", "equivalent_wavevectors": 2, "frequency_cm-1": 27, "speed_km_per_s": 4.2, "lifetime_ps": 44, "percent_of_heat": 2.6}, {"branch": 3, "at": "q = (0, 0, 1/7)", "equivalent_wavevectors": 2, "frequency_cm-1": 22, "speed_km_per_s": 6.2, "lifetime_ps": 19, "percent_of_heat": 2.5}, {"branch": 3, "at": "q = (0, 1/9, 0)", "equivalent_wavevectors": 2, "frequency_cm-1": 48, "speed_km_per_s": 5.9, "lifetime_ps": 16, "percent_of_heat": 2.2}, {"branch": 3, "at": "q = (1/11, 1/9, 1/7)", "equivalent_wavevectors": 2, "frequency_cm-1": 37, "speed_km_per_s": 5.4, "lifetime_ps": 20, "percent_of_heat": 2.0}, {"branch": 3, "at": "q = (0, 1/9, 1/7)", "equivalent_wavevectors": 2, "frequency_cm-1": 30, "speed_km_per_s": 4.9, "lifetime_ps": 21, "percent_of_heat": 1.9}, {"branch": 2, "at": "q = (1/11, 1/9, 0)", "equivalent_wavevectors": 2, "frequency_cm-1": 26, "speed_km_per_s": 3.0, "lifetime_ps": 41, "percent_of_heat": 1.3}, {"branch": 3, "at": "q = (1/11, −1/9, 0)", "equivalent_wavevectors": 2, "frequency_cm-1": 48, "speed_km_per_s": 5.2, "lifetime_ps": 16, "percent_of_heat": 1.2}, {"branch": 2, "at": "q = (1/11, 0, 0)", "equivalent_wavevectors": 2, "frequency_cm-1": 16, "speed_km_per_s": 2.6, "lifetime_ps": 53, "percent_of_heat": 1.2}], "heat_capacity_weighted_anharmonic_linewidth_percent_of_frequency": 2.5, "cubic_forces_at_classical_thermal_displacements_percent_of_harmonic": 17, "four_phonon_percent_of_heat_carrying_phonons_scattering": 14, "tunnelling_percent_of_conductivity": 8}, "ground_state": {"method": "r²SCAN", "program": "dft", "energy_above_hull_meV_per_atom": 21, "magnetic_order": "antiferromagnetic"}, "notes_on_the_results": {"notes": ["The isotopes' scattering is by Tamura's formula, with each atom's density of modes from our own sum over 27,777 wavevectors, in place of phono3py's widths.", "The four-phonon rates are our own sum of the golden rule. Beside the quartic constants, their amplitude has the cubic ones in second order, which cancel much of the quartic term where stiff bonds swing.", "Resonances, which the three-phonon rates already count, are subtracted from the four-phonon ones, and a rate that then falls below zero is set to zero.", "The direction of the lowest principal value lies 26° from c.", "The conductivity would be 16% higher without four-phonon scattering, and 1% lower in the relaxation-time approximation.", "Our own correction for the longest sound waves, which phono3py's mesh samples poorly, gives 10% of the conductivity.", "The grains' walls are taken to scatter every phonon. The conductivity in grains includes 0.31 W/(m K) of tunnelling, which was calculated again with the walls' scattering added to the modes' widths. The values by axis within one grain include tunnelling.", "Tunnelling isn't calculated again for the mean values without four-phonon scattering and with one isotope of each element, but is held at 0.31 W/(m K).", "By the fitted force constants, the lowest optical mode at Γ is 88 cm⁻¹, with 62% of its kinetic energy on Cu (44% on Cu2 and 18% on Cu1) and 36% on O (13% on O1 and 11% on O2); and the lowest mode of the waves that double the cell, at q = (1/2, 0, 0), is 36 cm⁻¹, with 45% of its kinetic energy on Se, 37% on O (13% on O4) and 18% on Cu (18% on Cu1). Under 40 cm⁻¹ the fit can be off by tens of cm⁻¹, and can hide a weak instability. A mode can be low because its atoms are heavy, so these shares needn't show which atom is held most loosely.", "A separate calculation of its harmonic spectrum, by frozen waves, found no imaginary mode at its own wavevectors.", "The remaining notes are on the crystal's structure and ground state.", "The crystal lies 21 meV per atom above another structure of this formula, one from the Materials Project in space group Pnma.", "Without a U, the gap in r²SCAN of a compound with moments on an open d shell can be several times too narrow."]}, "run_times": {"this_property": ["Drawing of randomly displaced supercells: 4 s on 4 vCPUs (AMD EPYC).", "r²SCAN single point, 74 runs (spin-polarised): from 14 s (96 atoms, 4 k-points) to 2.8 min (120 atoms, 2×2×2 k-mesh) on 16 vCPUs, summing to 82 min.", "PBEsol+U single point, 4 runs (24 atoms, spin-polarised): from 17 s (16 k-points, light settings) to 43 s (30 k-points) on 4 vCPUs (Intel Xeon), summing to 1.9 min.", "PBEsol+U single point (24 atoms, 135 k-points, spin-polarised): 12 s on 16 vCPUs (AMD EPYC).", "PBEsol+U search for the lowest filling of the orbitals, 2 runs (24 atoms, 12 k-points, spin-polarised, light settings): 22 to 36 s each on 4 vCPUs (Intel Xeon).", "PBEsol+U relaxation (24 atoms, 30 k-points, spin-polarised, 7 steps): 27 s on 16 vCPUs (Intel Xeon).", "PBEsol+U single point with band energies, 3 runs (24 atoms, 135 k-points, spin-polarised): from 26 s (bands at 38 k-points) to 92 s (bands at 138 k-points) on 16 vCPUs (Intel Xeon), summing to 2.6 min.", "PBEsol+U DFPT permittivity and Born charges with their ground state (24 atoms, 60 k-points, further k-points of its own for the field's response, spin-polarised): 2.3 min on 16 vCPUs (Intel Xeon).", "phono3py and our own script, phonon Boltzmann transport with three-phonon scattering and randomly sampled four-phonon processes, after a fit of force constants to given forces (12 atoms, 693 three-phonon q-points): 17 min on 16 vCPUs (AMD EPYC).", "Together these used 28 vCPU-hours."]}}